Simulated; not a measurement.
{"subject": "A step of wet etching: the Si–N bond of Si(NH₂)₃–NH₂, attacked in water by HF with H₃O⁺, with 3 further water molecules", "context": "The cluster is a free molecule that stands for one site of silicon nitride, with no lattice to hold it. The etchant is met in acidified HF. Clusters and etchants are crossed systematically, so this needn't be a workable etch, and one step's rate isn't a film's etch rate.", "cluster_smiles": "N[Si:1](N)(N)[NH2:2]", "etchant_smiles": "[FH:3].[OH3+]", "numbered_atoms": "1 is the centre, 2 leaves it, and 3 or an atom like it attacks. Protons on N, O, S and halogens are free to move, so the names are of the starting forms.", "total_charge": 1, "method": {"search": "A learned potential (OrbMol-v2), with a correction for the solvent that we fitted to DFT, searched at random for the complexes, intermediates and saddles, with protons passing directly or by way of the other molecules. It kept only paths on which the named etchant breaks the named bond, though a water may bind the centre too, and which leave the cluster's other bonds whole. So an attack by another of the molecules, on another bond or on a capping group may be faster. Most of that search ran on a quicker network that we taught to copy the potential, which then refined the lowest. All structures are closed shells, so no path by way of radicals, or of the solid's own electrons and holes, was searched.", "structures_and_vibrations": "B3LYP-D4 in PySCF, in a C-PCM continuum of water with SMD's radii (but at least 2 Å for metals), then converged the lowest candidates, followed each saddle downhill to both its ends by relaxations in short steps, and gave the vibrations, by differences of its forces. Its basis is def2-SVP on H to F, and def2-TZVP on heavier atoms without the main groups' f functions, with diffuse functions on N, chalcogens and halogens. Every structure, vibration and energy here is from DFT or beyond. ", "energies": "Final energies are single points by PySCF, in the def2-TZVPD basis with density fitting, in SMD's continuum of water at 25 °C, with SMD18's radii for Br and I and at least 2 Å for each metal. Elements past Kr have def2's scalar-relativistic core potentials, and there is no other relativity, no spin–orbit coupling and no counterpoise correction. The second continuum is C-PCM, with 1.2 times the van der Waals radii (1.32 Å for H, and at least 2.4 Å for metals) and no surface tensions. The values in a vacuum are on the same structures. There most ions with two or more negative charges don't bind their last electrons, which only the basis holds in. CCSD(T) is a composite estimate of its basis limit in a vacuum, with ωB97M-V's solvation energy added: Hartree–Fock in quadruple zeta, MP2's correlation extrapolated from triple and quadruple zeta (both by PySCF), and Psi4's DLPNO-CCSD(T) less its local MP2 in triple zeta, with its normal cut-offs, but for a tight one on pairs and looser ones on triples. The bases are jun-cc-pV(n+d)Z for H, B to F and Al to Cl, cc-pwCVnZ for the d block, and aug-cc-pwCVnZ less its highest diffuse shell for the heavier p block, with core potentials from Cu on. The d block's outer cores and the heavier p block's d shells are correlated, and other cores are frozen. On 14 small reactions of ours, the local approximation was 0.014 eV (0.6% of their mean size) from canonical CCSD(T) on average, and at most 0.04 eV (3%), and bound every complex a little too weakly.", "charges_and_bond_orders": "Charges, Wiberg's bond orders (both in intrinsic atomic orbitals) and frontier levels are ωB97M-V's in SMD. Atoms are numbered by their lines in that point's own structure, and angles are in degrees.", "free_energies": "A free energy adds to each method's energy the zero-point and thermal terms of a rigid rotor and harmonic oscillator, with Grimme's free-rotor entropy for soft modes, at 1 mol/L. Each state is the lowest arrangement that was found for it, with no symmetry number or entropy of conformers, so values are for one bond. Changes of conformer and of hydrogen bonds, the moves of protons away from an intermediate's centre or within the reactants' and products' complexes, and a metal's uptake of water are all taken to be fast.", "barriers_and_rates": "The barrier is the largest rise in free energy along the path, from the separate reactants, their complex, or any intermediate that is reached before that rise's top. B3LYP-D4, with estimated thermal terms, judges which minima off the path are so reached. But where such a minimum seemed deep enough to raise the barrier, and its way in lay within about 30 kJ/mol of that top, ωB97M-V at 25 °C settles it for all methods. Every method's barrier is along the path that is lowest by ωB97M-V, which needn't be its own lowest. Rates are Eyring's, with no tunnelling or recrossing. The continuum is that of pure water at 25 °C at every temperature, which is a rough stand-in for a hot or concentrated bath, and its own entropy is counted in the energy. Bringing molecules together costs a gas's entropy here, so a barrier from the separate reactants probably grows too fast with temperature, by roughly 15 kJ/mol in 100 K, and these rates give no reliable activation energy."}, "known_errors": "These calculations missed their check against measurements, in every method. On 31 measured rates of molecules in water, ωB97M-V's barriers are 13 kJ/mol (17%) off on average, which is over a hundredfold in rate. It orders 49 of 53 clearly different pairs of molecules' rates rightly, but its differences are about as far off as the measured ones are large. Against 19 etch rates of Si, Ge and their compounds, each taken as one site's barrier, it's 27 kJ/mol (30%) off, and orders only 16 of 21 clear pairs rightly, so it doesn't predict selectivities. Its 22 activation energies are 30 kJ/mol (51%) too low on average. No molecule tested an oxidation, fluoride's attack on Si, or any bond of Si or Ge but Si–O, and nothing tested HfO₂, ZrO₂, a low-k film or any III–V compound but AlN. For Si–N bonds, ωB97M-V's barriers are 38 kJ/mol (40%) too low on average against six etch rates of silicon nitride, and they wrongly make it faster than silica in dilute HF. In our own tests, three new searches in place of the one, with an earlier and less thorough way of following them up, moved 102 barriers by 4 kJ/mol (6%) on average, 13 of them by over 10, and by at most 26. Converging and vibrating the structures again in a triple-zeta basis on every atom moved 21 smaller cases' barriers by 1.2 kJ/mol (1.4%) on average, and by at most 4. The forces leave out the grid's response. Adding it, on a finer grid, moved 34 structures' free energies by 0.3 kJ/mol on average (0.4% of a typical barrier), and by at most 3.", "separate_reactants": {"about": "The zero of every level is the cluster alone at 1 mol/L, and the etchant together with its waters at 1 mol/L, each in the continuum. That leaves out the coming together of HF and H₃O⁺ from a dilute bath, whose free energy is +21 kJ/mol by ωB97M-V at 1 mol/L, from three waters round each.", "cluster": {"centre": "Si2", "centre's_charge": 1.73, "centre's_neighbours": [{"atoms": "Si2–N5", "group": "NH₂, which leaves", "length_ang": 1.724, "bond_order": 0.8, "charge": -1.06, "hydrogen_bonds_accepted": 0}, {"atoms": "Si2–N1", "group": "NH₂", "length_ang": 1.724, "bond_order": 0.8, "charge": -1.06, "hydrogen_bonds_accepted": 0, "angle_from_the_leaving_atom": 103}, {"atoms": "Si2–N3", "group": "NH₂", "length_ang": 1.724, "bond_order": 0.8, "charge": -1.06, "hydrogen_bonds_accepted": 0, "angle_from_the_leaving_atom": 103}, {"atoms": "Si2–N4", "group": "NH₂", "length_ang": 1.724, "bond_order": 0.8, "charge": -1.06, "hydrogen_bonds_accepted": 0, "angle_from_the_leaving_atom": 123}], "highest_filled_eV": -9.204, "lowest_empty_eV": 0.841}, "etchant_with_its_waters": {"molecules": "HF + H₃O⁺ + 3 H₂O", "highest_filled_eV": -12.274, "imaginary_modes_counted_as_real_per_cm": ["30i"]}}, "mechanism": "associative: the centre takes a new group, and the bond breaks afterwards", "lowest_path_found": [{"point": "the reactants' complex", "molecules": "SiH₁₀N₄²⁺ + F⁻ + 4 H₂O", "free_energy_at_25_C_kJ_per_mol": {"ωB97M-V": -44.7, "PBE0-D3(BJ)": -52.4, "r²SCAN-D4": -49.2, "LC-ωPBE-D3(BJ)": -50.7, "CCSD(T)": -41.4, "ωB97M-V in C-PCM": -48.9}, "energy_without_thermal_terms_by_ωB97M-V_kJ_per_mol": -116.0, "centre": "Si2", "centre's_charge": 1.81, "centre's_neighbours": [{"atoms": "Si2–N5", "group": "NH₃, which leaves", "length_ang": 1.815, "bond_order": 0.59, "charge": -0.82, "hydrogen_bonds_accepted": 0}, {"atoms": "Si2–N1", "group": "NH₂", "length_ang": 1.671, "bond_order": 0.94, "charge": -1.03, "hydrogen_bonds_accepted": 0, "angle_from_the_leaving_atom": 116}, {"atoms": "Si2–N3", "group": "NH₃", "length_ang": 1.806, "bond_order": 0.6, "charge": -0.83, "hydrogen_bonds_accepted": 0, "angle_from_the_leaving_atom": 100}, {"atoms": "Si2–N4", "group": "NH₂", "length_ang": 1.671, "bond_order": 0.94, "charge": -1.03, "hydrogen_bonds_accepted": 0, "angle_from_the_leaving_atom": 105}]}, {"point": "saddle 1", "what": "Between the two ends of its descents, Si2–O8 forms.", "unstable_mode_per_cm": "80i", "that_mode_mostly_changes": ["Si2–O8"], "free_energy_at_25_C_kJ_per_mol": {"ωB97M-V": -36.5, "PBE0-D3(BJ)": -38.3, "r²SCAN-D4": -37.7, "LC-ωPBE-D3(BJ)": -40.9, "CCSD(T)": -31.7, "ωB97M-V in C-PCM": -41.4}, "energy_without_thermal_terms_by_ωB97M-V_kJ_per_mol": -101.0, "centre": "Si2", "centre's_charge": 1.8, "centre's_neighbours": [{"atoms": "Si2–N5", "group": "NH₃, which leaves", "length_ang": 1.81, "bond_order": 0.6, "charge": -0.82, "hydrogen_bonds_accepted": 0}, {"atoms": "Si2–N1", "group": "NH₂", "length_ang": 1.676, "bond_order": 0.91, "charge": -1.03, "hydrogen_bonds_accepted": 0, "angle_from_the_leaving_atom": 115}, {"atoms": "Si2–N3", "group": "NH₂", "length_ang": 1.677, "bond_order": 0.92, "charge": -1.04, "hydrogen_bonds_accepted": 0, "angle_from_the_leaving_atom": 107}, {"atoms": "Si2–N4", "group": "NH₃", "length_ang": 1.829, "bond_order": 0.59, "charge": -0.8, "hydrogen_bonds_accepted": 0, "angle_from_the_leaving_atom": 100}, {"atoms": "Si2–O8", "group": "OH₂", "length_ang": 2.896, "bond_order": 0.06, "charge": -0.81, "hydrogen_bonds_accepted": 0, "angle_from_the_leaving_atom": 68}], "other_imaginary_modes_counted_as_real_per_cm": ["48i"]}, {"point": "intermediate 1", "what": "an adduct", "molecules": "SiH₁₂N₄O²⁺ + F⁻ + 3 H₂O", "free_energy_at_25_C_kJ_per_mol": {"ωB97M-V": -78.4, "PBE0-D3(BJ)": -78.9, "r²SCAN-D4": -83.6, "LC-ωPBE-D3(BJ)": -84.7, "CCSD(T)": -77.7, "ωB97M-V in C-PCM": -80.9}, "energy_without_thermal_terms_by_ωB97M-V_kJ_per_mol": -159.8, "centre": "Si2", "centre's_charge": 1.74, "centre's_neighbours": [{"atoms": "Si2–N5", "group": "NH₃, which leaves", "length_ang": 1.88, "bond_order": 0.51, "charge": -0.79, "hydrogen_bonds_accepted": 0}, {"atoms": "Si2–N1", "group": "NH₃", "length_ang": 1.976, "bond_order": 0.45, "charge": -0.77, "hydrogen_bonds_accepted": 0, "angle_from_the_leaving_atom": 88}, {"atoms": "Si2–N3", "group": "NH₂", "length_ang": 1.7, "bond_order": 0.86, "charge": -1.04, "hydrogen_bonds_accepted": 0, "angle_from_the_leaving_atom": 114}, {"atoms": "Si2–N4", "group": "NH₂", "length_ang": 1.701, "bond_order": 0.86, "charge": -1.04, "hydrogen_bonds_accepted": 0, "angle_from_the_leaving_atom": 113}, {"atoms": "Si2–O7", "group": "OH₂", "length_ang": 1.814, "bond_order": 0.48, "charge": -0.74, "hydrogen_bonds_accepted": 0, "angle_from_the_leaving_atom": 89}]}, {"point": "saddle 2", "what": "Between the two ends of its descents, H23 moves from O8 to O9.", "unstable_mode_per_cm": "392i", "that_mode_mostly_changes": ["O8–H23", "O9–H23"], "free_energy_at_25_C_kJ_per_mol": {"ωB97M-V": -64.6, "PBE0-D3(BJ)": -70.2, "r²SCAN-D4": -75.1, "LC-ωPBE-D3(BJ)": -74.0, "CCSD(T)": -60.8, "ωB97M-V in C-PCM": -65.0}, "energy_without_thermal_terms_by_ωB97M-V_kJ_per_mol": -140.9, "centre": "Si2", "centre's_charge": 1.74, "centre's_neighbours": [{"atoms": "Si2–N5", "group": "NH₃, which leaves", "length_ang": 1.878, "bond_order": 0.51, "charge": -0.8, "hydrogen_bonds_accepted": 0}, {"atoms": "Si2–N1", "group": "NH₂", "length_ang": 1.705, "bond_order": 0.85, "charge": -1.03, "hydrogen_bonds_accepted": 0, "angle_from_the_leaving_atom": 115}, {"atoms": "Si2–N3", "group": "NH₂", "length_ang": 1.707, "bond_order": 0.85, "charge": -1.04, "hydrogen_bonds_accepted": 0, "angle_from_the_leaving_atom": 113}, {"atoms": "Si2–N4", "group": "NH₃", "length_ang": 1.971, "bond_order": 0.45, "charge": -0.78, "hydrogen_bonds_accepted": 0, "angle_from_the_leaving_atom": 87}, {"atoms": "Si2–O8", "group": "OH", "length_ang": 1.801, "bond_order": 0.5, "charge": -0.79, "hydrogen_bonds_accepted": 1, "angle_from_the_leaving_atom": 90}], "other_changing_bonds": [{"atoms": "O8–H23", "length_ang": 1.256, "bond_order": 0.37}, {"atoms": "O9–H23", "length_ang": 1.161, "bond_order": 0.46}]}, {"point": "intermediate 2", "what": "an adduct", "molecules": "SiH₁₁N₄O⁺ + HF + 3 H₂O", "free_energy_at_25_C_kJ_per_mol": {"ωB97M-V": -101.3, "PBE0-D3(BJ)": -107.5, "r²SCAN-D4": -108.6, "LC-ωPBE-D3(BJ)": -108.5, "CCSD(T)": -103.8, "ωB97M-V in C-PCM": -106.6}, "energy_without_thermal_terms_by_ωB97M-V_kJ_per_mol": -182.7, "centre": "Si2", "centre's_charge": 1.76, "centre's_neighbours": [{"atoms": "Si2–N5", "group": "NH₃, which leaves", "length_ang": 1.971, "bond_order": 0.44, "charge": -0.76, "hydrogen_bonds_accepted": 0}, {"atoms": "Si2–N1", "group": "NH₂", "length_ang": 1.747, "bond_order": 0.75, "charge": -1.0, "hydrogen_bonds_accepted": 1, "angle_from_the_leaving_atom": 89}, {"atoms": "Si2–N3", "group": "NH₃", "length_ang": 1.956, "bond_order": 0.47, "charge": -0.78, "hydrogen_bonds_accepted": 0, "angle_from_the_leaving_atom": 179}, {"atoms": "Si2–N4", "group": "NH₂", "length_ang": 1.743, "bond_order": 0.77, "charge": -1.01, "hydrogen_bonds_accepted": 1, "angle_from_the_leaving_atom": 89}, {"atoms": "Si2–O8", "group": "OH", "length_ang": 1.67, "bond_order": 0.72, "charge": -0.91, "hydrogen_bonds_accepted": 0, "angle_from_the_leaving_atom": 87}]}, {"point": "saddle 3", "what": "Between the two ends of its descents, H19 moves from F6 to O10 and H27 moves from O10 to N1.", "unstable_mode_per_cm": "842i", "that_mode_mostly_changes": ["N1–H27", "O10–H27"], "free_energy_at_25_C_kJ_per_mol": {"ωB97M-V": -89.8, "PBE0-D3(BJ)": -97.6, "r²SCAN-D4": -102.3, "LC-ωPBE-D3(BJ)": -100.8, "CCSD(T)": -89.5, "ωB97M-V in C-PCM": -92.2}, "energy_without_thermal_terms_by_ωB97M-V_kJ_per_mol": -162.9, "centre": "Si2", "centre's_charge": 1.76, "centre's_neighbours": [{"atoms": "Si2–N5", "group": "NH₃, which leaves", "length_ang": 1.932, "bond_order": 0.48, "charge": -0.77, "hydrogen_bonds_accepted": 0}, {"atoms": "Si2–N1", "group": "NH₂", "length_ang": 1.792, "bond_order": 0.64, "charge": -0.92, "hydrogen_bonds_accepted": 1, "angle_from_the_leaving_atom": 91}, {"atoms": "Si2–N3", "group": "NH₂", "length_ang": 1.701, "bond_order": 0.88, "charge": -1.03, "hydrogen_bonds_accepted": 0, "angle_from_the_leaving_atom": 92}, {"atoms": "Si2–N4", "group": "NH₃", "length_ang": 1.983, "bond_order": 0.45, "charge": -0.77, "hydrogen_bonds_accepted": 0, "angle_from_the_leaving_atom": 178}, {"atoms": "Si2–O8", "group": "OH", "length_ang": 1.671, "bond_order": 0.7, "charge": -0.88, "hydrogen_bonds_accepted": 1, "angle_from_the_leaving_atom": 88}], "other_changing_bonds": [{"atoms": "N1–H27", "length_ang": 1.356, "bond_order": 0.37}, {"atoms": "F6–H19", "length_ang": 1.269, "bond_order": 0.3}, {"atoms": "O10–H19", "length_ang": 1.105, "bond_order": 0.54}, {"atoms": "O10–H27", "length_ang": 1.166, "bond_order": 0.47}]}, {"point": "intermediate 3", "what": "an adduct", "molecules": "SiH₁₂N₄O²⁺ + F⁻ + 3 H₂O", "free_energy_at_25_C_kJ_per_mol": {"ωB97M-V": -118.1, "PBE0-D3(BJ)": -118.4, "r²SCAN-D4": -123.3, "LC-ωPBE-D3(BJ)": -124.1, "CCSD(T)": -118.4, "ωB97M-V in C-PCM": -121.4}, "energy_without_thermal_terms_by_ωB97M-V_kJ_per_mol": -208.5, "note": "It's the same molecule as intermediate 4, but for its conformer and any protons away from the centre, with a like group named as the one that leaves. So no saddle need be crossed between them.", "centre": "Si2", "centre's_charge": 1.76, "centre's_neighbours": [{"atoms": "Si2–N5", "group": "NH₃, which leaves", "length_ang": 1.869, "bond_order": 0.53, "charge": -0.8, "hydrogen_bonds_accepted": 0}, {"atoms": "Si2–N1", "group": "NH₃", "length_ang": 1.941, "bond_order": 0.48, "charge": -0.77, "hydrogen_bonds_accepted": 0, "angle_from_the_leaving_atom": 88}, {"atoms": "Si2–N3", "group": "NH₂", "length_ang": 1.696, "bond_order": 0.89, "charge": -1.03, "hydrogen_bonds_accepted": 0, "angle_from_the_leaving_atom": 118}, {"atoms": "Si2–N4", "group": "NH₃", "length_ang": 1.959, "bond_order": 0.45, "charge": -0.77, "hydrogen_bonds_accepted": 0, "angle_from_the_leaving_atom": 89}, {"atoms": "Si2–O8", "group": "OH", "length_ang": 1.633, "bond_order": 0.8, "charge": -0.94, "hydrogen_bonds_accepted": 0, "angle_from_the_leaving_atom": 112}]}, {"point": "intermediate 4", "what": "an adduct", "molecules": "SiH₁₂N₄O²⁺ + F⁻ + 3 H₂O", "energy_without_thermal_terms_by_ωB97M-V_kJ_per_mol": -203.8, "note": "It's the same molecule as intermediate 3, but for its conformer and any protons away from the centre, with a like group named as the one that leaves. So no saddle need be crossed between them.", "centre": "Si2", "centre's_charge": 1.78, "centre's_neighbours": [{"atoms": "Si2–N5", "group": "NH₂, which leaves", "length_ang": 1.69, "bond_order": 0.91, "charge": -1.02, "hydrogen_bonds_accepted": 0}, {"atoms": "Si2–N1", "group": "NH₃", "length_ang": 1.954, "bond_order": 0.46, "charge": -0.77, "hydrogen_bonds_accepted": 0, "angle_from_the_leaving_atom": 92}, {"atoms": "Si2–N3", "group": "NH₃", "length_ang": 1.951, "bond_order": 0.46, "charge": -0.77, "hydrogen_bonds_accepted": 0, "angle_from_the_leaving_atom": 92}, {"atoms": "Si2–N4", "group": "NH₃", "length_ang": 1.874, "bond_order": 0.53, "charge": -0.79, "hydrogen_bonds_accepted": 0, "angle_from_the_leaving_atom": 117}, {"atoms": "Si2–O8", "group": "OH", "length_ang": 1.639, "bond_order": 0.76, "charge": -0.95, "hydrogen_bonds_accepted": 0, "angle_from_the_leaving_atom": 125}]}, {"point": "saddle 4", "what": "Between the two ends of its descents, Si2–F6 forms.", "unstable_mode_per_cm": "143i", "that_mode_mostly_changes": ["Si2–F6"], "free_energy_at_25_C_kJ_per_mol": {"ωB97M-V": -89.2, "PBE0-D3(BJ)": -80.2, "r²SCAN-D4": -89.5, "LC-ωPBE-D3(BJ)": -90.8, "CCSD(T)": -88.1, "ωB97M-V in C-PCM": -86.5}, "energy_without_thermal_terms_by_ωB97M-V_kJ_per_mol": -175.2, "centre": "Si2", "centre's_charge": 1.76, "centre's_neighbours": [{"atoms": "Si2–N5", "group": "NH₂, which leaves", "length_ang": 1.714, "bond_order": 0.82, "charge": -1.06, "hydrogen_bonds_accepted": 0}, {"atoms": "Si2–N1", "group": "NH₃", "length_ang": 1.933, "bond_order": 0.49, "charge": -0.76, "hydrogen_bonds_accepted": 0, "angle_from_the_leaving_atom": 94}, {"atoms": "Si2–N3", "group": "NH₃", "length_ang": 1.93, "bond_order": 0.49, "charge": -0.77, "hydrogen_bonds_accepted": 0, "angle_from_the_leaving_atom": 94}, {"atoms": "Si2–N4", "group": "NH₃", "length_ang": 1.915, "bond_order": 0.51, "charge": -0.76, "hydrogen_bonds_accepted": 0, "angle_from_the_leaving_atom": 103}, {"atoms": "Si2–F6", "group": "F", "length_ang": 2.462, "bond_order": 0.14, "charge": -0.66, "hydrogen_bonds_accepted": 3, "angle_from_the_leaving_atom": 175}, {"atoms": "Si2–O8", "group": "OH", "length_ang": 1.678, "bond_order": 0.7, "charge": -0.92, "hydrogen_bonds_accepted": 0, "angle_from_the_leaving_atom": 110}]}, {"point": "intermediate 5", "what": "an adduct", "molecules": "SiH₁₂N₄OF⁺ + 3 H₂O", "free_energy_at_25_C_kJ_per_mol": {"ωB97M-V": -161.0, "PBE0-D3(BJ)": -155.9, "r²SCAN-D4": -162.9, "LC-ωPBE-D3(BJ)": -164.0, "CCSD(T)": -166.3, "ωB97M-V in C-PCM": -163.8}, "energy_without_thermal_terms_by_ωB97M-V_kJ_per_mol": -256.5, "note": "It's the same molecule as intermediate 6, but for its conformer and any protons away from the centre, with a like group named as the one that leaves. So no saddle need be crossed between them.", "centre": "Si2", "centre's_charge": 1.79, "centre's_neighbours": [{"atoms": "Si2–N5", "group": "NH₂, which leaves", "length_ang": 1.794, "bond_order": 0.67, "charge": -1.0, "hydrogen_bonds_accepted": 1}, {"atoms": "Si2–N1", "group": "NH₃", "length_ang": 1.979, "bond_order": 0.44, "charge": -0.76, "hydrogen_bonds_accepted": 0, "angle_from_the_leaving_atom": 93}, {"atoms": "Si2–N3", "group": "NH₃", "length_ang": 1.95, "bond_order": 0.46, "charge": -0.75, "hydrogen_bonds_accepted": 0, "angle_from_the_leaving_atom": 93}, {"atoms": "Si2–N4", "group": "NH₃", "length_ang": 1.982, "bond_order": 0.45, "charge": -0.76, "hydrogen_bonds_accepted": 0, "angle_from_the_leaving_atom": 89}, {"atoms": "Si2–F6", "group": "F", "length_ang": 1.712, "bond_order": 0.5, "charge": -0.65, "hydrogen_bonds_accepted": 0, "angle_from_the_leaving_atom": 174}, {"atoms": "Si2–O8", "group": "OH", "length_ang": 1.726, "bond_order": 0.61, "charge": -0.89, "hydrogen_bonds_accepted": 1, "angle_from_the_leaving_atom": 93}]}, {"point": "intermediate 6", "what": "an adduct", "molecules": "SiH₁₂N₄OF⁺ + 3 H₂O", "free_energy_at_25_C_kJ_per_mol": {"ωB97M-V": -162.7, "PBE0-D3(BJ)": -157.2, "r²SCAN-D4": -164.5, "LC-ωPBE-D3(BJ)": -165.3, "CCSD(T)": -168.0, "ωB97M-V in C-PCM": -165.2}, "energy_without_thermal_terms_by_ωB97M-V_kJ_per_mol": -257.1, "note": "It's the same molecule as intermediate 5, but for its conformer and any protons away from the centre, with a like group named as the one that leaves. So no saddle need be crossed between them.", "centre": "Si2", "centre's_charge": 1.79, "centre's_neighbours": [{"atoms": "Si2–N5", "group": "NH₃, which leaves", "length_ang": 1.951, "bond_order": 0.46, "charge": -0.75, "hydrogen_bonds_accepted": 0}, {"atoms": "Si2–N1", "group": "NH₂", "length_ang": 1.795, "bond_order": 0.67, "charge": -1.0, "hydrogen_bonds_accepted": 1, "angle_from_the_leaving_atom": 93}, {"atoms": "Si2–N3", "group": "NH₃", "length_ang": 1.978, "bond_order": 0.44, "charge": -0.76, "hydrogen_bonds_accepted": 0, "angle_from_the_leaving_atom": 172}, {"atoms": "Si2–N4", "group": "NH₃", "length_ang": 1.982, "bond_order": 0.45, "charge": -0.76, "hydrogen_bonds_accepted": 0, "angle_from_the_leaving_atom": 87}, {"atoms": "Si2–F6", "group": "F", "length_ang": 1.712, "bond_order": 0.5, "charge": -0.65, "hydrogen_bonds_accepted": 0, "angle_from_the_leaving_atom": 87}, {"atoms": "Si2–O8", "group": "OH", "length_ang": 1.726, "bond_order": 0.61, "charge": -0.89, "hydrogen_bonds_accepted": 1, "angle_from_the_leaving_atom": 92}]}, {"point": "saddle 5", "what": "Between the two ends of its descents, Si2–N5 breaks.", "unstable_mode_per_cm": "92i", "that_mode_mostly_changes": ["Si2–N5"], "free_energy_at_25_C_kJ_per_mol": {"ωB97M-V": -135.8, "PBE0-D3(BJ)": -127.0, "r²SCAN-D4": -136.4, "LC-ωPBE-D3(BJ)": -130.7, "CCSD(T)": -139.7, "ωB97M-V in C-PCM": -144.6}, "energy_without_thermal_terms_by_ωB97M-V_kJ_per_mol": -216.2, "centre": "Si2", "centre's_charge": 1.84, "centre's_neighbours": [{"atoms": "Si2–N5", "group": "NH₃, which leaves", "length_ang": 2.875, "bond_order": 0.1, "charge": -0.85, "hydrogen_bonds_accepted": 0}, {"atoms": "Si2–N1", "group": "NH₃", "length_ang": 1.949, "bond_order": 0.46, "charge": -0.76, "hydrogen_bonds_accepted": 0, "angle_from_the_leaving_atom": 84}, {"atoms": "Si2–N3", "group": "NH₃", "length_ang": 1.92, "bond_order": 0.48, "charge": -0.77, "hydrogen_bonds_accepted": 0, "angle_from_the_leaving_atom": 85}, {"atoms": "Si2–N4", "group": "NH₂", "length_ang": 1.757, "bond_order": 0.74, "charge": -0.99, "hydrogen_bonds_accepted": 1, "angle_from_the_leaving_atom": 77}, {"atoms": "Si2–F6", "group": "F", "length_ang": 1.656, "bond_order": 0.56, "charge": -0.61, "hydrogen_bonds_accepted": 0, "angle_from_the_leaving_atom": 71}, {"atoms": "Si2–O8", "group": "OH", "length_ang": 1.657, "bond_order": 0.72, "charge": -0.95, "hydrogen_bonds_accepted": 0, "angle_from_the_leaving_atom": 172}], "other_imaginary_modes_counted_as_real_per_cm": ["29i"]}, {"point": "the products' complex", "molecules": "SiH₁₁N₃O₂F⁺ + NH₃ + 2 H₂O", "free_energy_at_25_C_kJ_per_mol": {"ωB97M-V": -214.1, "PBE0-D3(BJ)": -203.2, "r²SCAN-D4": -214.3, "LC-ωPBE-D3(BJ)": -213.1, "CCSD(T)": -218.2, "ωB97M-V in C-PCM": -223.5}, "energy_without_thermal_terms_by_ωB97M-V_kJ_per_mol": -300.4, "centre": "Si2", "centre's_charge": 1.83, "centre's_neighbours": [{"atoms": "Si2–N5", "group": "NH₃, which leaves", "length_ang": 3.909, "bond_order": 0, "charge": -0.84, "hydrogen_bonds_accepted": 1}, {"atoms": "Si2–N1", "group": "NH₃", "length_ang": 1.948, "bond_order": 0.46, "charge": -0.77, "hydrogen_bonds_accepted": 0}, {"atoms": "Si2–N3", "group": "NH₃", "length_ang": 1.967, "bond_order": 0.44, "charge": -0.76, "hydrogen_bonds_accepted": 0}, {"atoms": "Si2–N4", "group": "NH₃", "length_ang": 1.956, "bond_order": 0.45, "charge": -0.76, "hydrogen_bonds_accepted": 0}, {"atoms": "Si2–F6", "group": "F", "length_ang": 1.7, "bond_order": 0.51, "charge": -0.64, "hydrogen_bonds_accepted": 0}, {"atoms": "Si2–O8", "group": "OH", "length_ang": 1.751, "bond_order": 0.58, "charge": -0.9, "hydrogen_bonds_accepted": 1}, {"atoms": "Si2–O10", "group": "OH", "length_ang": 1.701, "bond_order": 0.66, "charge": -0.99, "hydrogen_bonds_accepted": 0}], "imaginary_modes_counted_as_real_per_cm": ["11i"]}], "barrier": {"at_25_C_kJ_per_mol": {"ωB97M-V": 28.9, "PBE0-D3(BJ)": 38.2, "r²SCAN-D4": 33.8, "LC-ωPBE-D3(BJ)": 34.6, "CCSD(T)": 30.3, "ωB97M-V in C-PCM": 34.9}, "range_over_the_methods_kJ_per_mol": 9.3, "that_range_as_percent_of_ωB97M-V's_barrier": 32, "by_ωB97M-V_it_runs": "from intermediate 3 to saddle 4", "its_parts_by_ωB97M-V_kJ_per_mol": {"energy_in_a_vacuum": -4.3, "the_continuum": 37.6, "zero_point_energy": -2.4, "thermal_enthalpy": 1.4, "minus_T_times_entropy": -3.3}, "the_same_rise_by_the_structures'_B3LYP-D4_kJ_per_mol": 45.1}, "rates": [{"celsius": 25, "barrier_by_ωB97M-V_kJ_per_mol": 28.9, "log10_of_the_rate_per_second_with_1_mol_per_L_of_etchant_with_its_parts_together": {"ωB97M-V": 7.7, "PBE0-D3(BJ)": 6.1, "r²SCAN-D4": 6.9, "LC-ωPBE-D3(BJ)": 6.7, "CCSD(T)": 7.5, "ωB97M-V in C-PCM": 6.7}}, {"celsius": 80, "barrier_by_ωB97M-V_kJ_per_mol": 28.2, "log10_of_the_rate_per_second_with_1_mol_per_L_of_etchant_with_its_parts_together": {"ωB97M-V": 8.7, "PBE0-D3(BJ)": 7.3, "r²SCAN-D4": 8.0, "LC-ωPBE-D3(BJ)": 7.9, "CCSD(T)": 8.5, "ωB97M-V in C-PCM": 7.8}}], "another_path": {"mechanism": "associative: the centre takes a new group, and the bond breaks afterwards", "points": ["the reactants' complex", "saddle 1", "intermediate 1", "saddle 2", "intermediate 2", "saddle 3", "intermediate 3", {"point": "saddle 6", "what": "Between the two ends of its descents, Si2–F6 forms.", "unstable_mode_per_cm": "149i", "that_mode_mostly_changes": ["Si2–F6"], "free_energy_at_25_C_kJ_per_mol": {"ωB97M-V": -88.0, "PBE0-D3(BJ)": -81.0, "r²SCAN-D4": -88.4, "LC-ωPBE-D3(BJ)": -90.7, "CCSD(T)": -86.7, "ωB97M-V in C-PCM": -85.6}, "energy_without_thermal_terms_by_ωB97M-V_kJ_per_mol": -178.9, "centre": "Si2", "centre's_charge": 1.77, "centre's_neighbours": [{"atoms": "Si2–N5", "group": "NH₃, which leaves", "length_ang": 1.939, "bond_order": 0.48, "charge": -0.77, "hydrogen_bonds_accepted": 0}, {"atoms": "Si2–N1", "group": "NH₂", "length_ang": 1.711, "bond_order": 0.83, "charge": -1.05, "hydrogen_bonds_accepted": 0, "angle_from_the_leaving_atom": 95}, {"atoms": "Si2–N3", "group": "NH₃", "length_ang": 1.9, "bond_order": 0.52, "charge": -0.77, "hydrogen_bonds_accepted": 0, "angle_from_the_leaving_atom": 85}, {"atoms": "Si2–N4", "group": "NH₃", "length_ang": 1.934, "bond_order": 0.48, "charge": -0.75, "hydrogen_bonds_accepted": 0, "angle_from_the_leaving_atom": 170}, {"atoms": "Si2–F6", "group": "F", "length_ang": 2.471, "bond_order": 0.13, "charge": -0.69, "hydrogen_bonds_accepted": 2, "angle_from_the_leaving_atom": 90}, {"atoms": "Si2–O8", "group": "OH", "length_ang": 1.678, "bond_order": 0.7, "charge": -0.93, "hydrogen_bonds_accepted": 0, "angle_from_the_leaving_atom": 90}]}, "intermediate 6", "saddle 5", "the products' complex"], "barrier_at_25_C_kJ_per_mol": {"ωB97M-V": 30.1, "PBE0-D3(BJ)": 37.4, "r²SCAN-D4": 34.9, "LC-ωPBE-D3(BJ)": 34.6, "CCSD(T)": 31.7, "ωB97M-V in C-PCM": 35.9}}, "net_reaction": {"about": "That bond's reaction with the neutral reagent, between separate molecules in the continuum with no explicit water, each at 1 mol/L but for water, which is pure. Against eight measured equilibria, ωB97M-V's net reactions are 28 kJ/mol (109%) too favourable for the four in which HF replaces a borate's OH, and 6 (47%) off on average for the rest. Against the NBS tables (Wagman et al., J. Phys. Chem. Ref. Data 11, Suppl. 2, 1982), ωB97M-V in SMD hydrates a lone HF 14 kJ/mol (43%) too weakly, and a water 4 kJ/mol (16%) too strongly, which by itself makes the side with HF too high.", "smiles": "F + N[Si](N)(N)N >> N + N[Si](N)(N)F", "free_energy_at_25_C_kJ_per_mol": {"ωB97M-V": -97.4, "PBE0-D3(BJ)": -93.3, "r²SCAN-D4": -100.8, "LC-ωPBE-D3(BJ)": -94.6, "CCSD(T)": -95.3, "ωB97M-V in C-PCM": -98.0}, "energy_without_thermal_terms_by_ωB97M-V_kJ_per_mol": -91.0}, "other_saddles_or_held_points": {"about": "These are the structures' own B3LYP-D4 energies, with no thermal terms, above the reactants' complex. None is on the paths above.", "list": [{"between": ["intermediate 6", "an adduct"], "is_a_saddle": true, "energy_kJ_per_mol": -77.5, "changing_bonds_ang": ["N–H 1.24", "O–H 1.28"]}, {"between": ["an adduct", "an adduct"], "is_a_saddle": true, "energy_kJ_per_mol": -68.0, "changing_bonds_ang": ["O–H 1.14", "O–H 1.31"]}, {"between": ["the products' complex", "an adduct"], "is_a_saddle": true, "energy_kJ_per_mol": -50.4, "changing_bonds_ang": ["Si–N 2.94"]}, {"between": ["an adduct", "an adduct"], "is_a_saddle": true, "energy_kJ_per_mol": -11.2, "changing_bonds_ang": ["O–H 1.28", "O–H 1.14"]}, {"between": ["intermediate 6", "an adduct"], "is_a_saddle": true, "energy_kJ_per_mol": -9.8, "changing_bonds_ang": ["N–H 1.43", "O–H 1.13", "O–H 1.35", "O–H 1.11"]}, {"between": ["an adduct", "an adduct"], "is_a_saddle": true, "energy_kJ_per_mol": -4.2, "changing_bonds_ang": ["Si–O 2.68"]}, {"between": ["the reactants' complex", "an adduct"], "is_a_saddle": true, "energy_kJ_per_mol": 26.8, "changing_bonds_ang": ["Si–F 2.40"]}, {"between": ["the reactants' complex", "an adduct"], "is_a_saddle": true, "energy_kJ_per_mol": 29.2, "changing_bonds_ang": ["Si–F 2.51"]}]}, "starts_in_the_search": 8011, "series": ["Si–NH₂, with NH₂ or OH on the centre, in which what changes is the number of OH groups on the centre", "Si–NH₂, with NH₂ or F on the centre, in which what changes is the number of F groups on the centre", "Si–NH₂, with NH₂ or NHSiH₃ on the centre, in which what changes is the number of NHSiH₃ groups on the centre", "Si(NH₂)₃ bound to N, in which what changes is the group that leaves", "Si(NH₂)₃–NH₂ with each etchant"], "structures_ang": {"the separate cluster": ["N -1.198 -1.166 0.421", "Si 0.000 -0.001 -0.001", "N 0.064 1.573 0.702", "N -0.334 0.322 -1.661", "N 1.466 -0.730 0.536", "H -1.166 -1.616 1.333", "H -2.162 -1.032 0.125", "H -0.646 2.262 0.464", "H 0.356 1.682 1.670", "H -0.529 -0.448 -2.296", "H 0.169 1.063 -2.143", "H 2.333 -0.197 0.517", "H 1.647 -1.711 0.332"], "the reactants' complex": ["N 2.140 -0.268 2.003", "Si 1.453 0.588 0.743", "N 1.213 -0.616 -0.582", "N 2.278 1.985 0.342", "N -0.265 1.124 0.985", "F -0.391 0.201 -2.467", "O -2.041 -1.057 0.912", "O -1.057 2.438 -1.345", "O -2.619 -0.886 -1.704", "O 0.028 -2.825 0.724", "H 2.544 0.190 2.817", "H 1.979 -1.262 2.152", "H 0.802 -1.510 -0.211", "H 0.569 -0.278 -1.377", "H 3.295 2.028 0.326", "H 1.847 2.768 -0.145", "H -0.599 1.722 0.178", "H -0.371 1.687 1.839", "H -1.766 -0.498 -2.053", "H -0.813 -2.331 0.876", "H -2.839 -1.093 1.460", "H -0.949 0.327 1.056", "H -0.466 3.151 -1.628", "H -0.803 1.644 -1.894", "H -2.350 -1.023 -0.037", "H -2.707 -1.748 -2.137", "H 2.109 -0.870 -1.017", "H -0.220 -3.589 0.181"], "saddle 1": ["N 1.104 0.283 1.003", "Si 0.437 -1.193 0.574", "N 0.128 -2.420 1.675", "N 1.688 -1.830 -0.598", "N -0.996 -1.085 -0.526", "F -0.538 0.745 -2.296", "O 1.933 0.049 -2.605", "O -1.844 -0.011 1.909", "O -1.575 2.683 1.568", "O -0.484 2.940 -0.911", "H 1.676 0.821 0.353", "H 0.664 0.875 1.703", "H -0.780 -2.500 2.128", "H 0.872 -2.790 2.265", "H 1.419 -2.731 -1.017", "H 1.863 -1.156 -1.402", "H -1.239 -1.969 -0.991", "H -0.856 -0.334 -1.290", "H 2.597 -1.987 -0.141", "H 2.074 -0.322 -3.489", "H 0.984 0.366 -2.593", "H -1.810 -0.799 0.040", "H -1.763 0.976 1.864", "H -2.009 -0.221 2.840", "H -1.173 2.791 0.667", "H -0.936 3.083 2.177", "H -0.520 2.112 -1.467", "H -0.918 3.625 -1.441"], "intermediate 1": ["N 2.223 -1.196 1.766", "Si 0.447 -0.712 1.047", "N 0.296 0.489 2.240", "N 0.020 -2.358 0.989", "N 1.299 -0.113 -0.518", "F -1.733 2.055 -0.193", "O -1.141 -0.232 0.313", "O 0.737 2.652 -0.855", "O -2.017 -1.250 -1.912", "O -2.579 1.324 -2.599", "H 2.141 -1.584 2.712", "H 2.710 -1.907 1.208", "H 1.140 3.211 -0.174", "H -0.549 1.038 2.360", "H 0.605 -3.119 1.321", "H -0.920 -2.669 0.765", "H 2.308 -0.286 -0.580", "H 0.967 0.652 2.985", "H 2.864 -0.397 1.840", "H -1.393 0.786 0.143", "H -1.460 -0.727 -0.513", "H 0.885 -0.551 -1.350", "H -0.212 2.550 -0.583", "H 1.165 0.921 -0.640", "H -2.220 -0.364 -2.312", "H -1.313 -1.628 -2.462", "H -2.265 1.689 -1.732", "H -2.006 1.725 -3.269"], "saddle 2": ["N 1.219 0.398 0.941", "Si 0.163 -0.936 0.844", "N 0.027 -2.359 1.777", "N 1.446 -1.832 -0.354", "N -1.017 -0.907 -0.617", "F -0.375 1.053 -2.296", "O 1.979 -0.006 -2.546", "O -1.048 -0.055 1.846", "O -1.649 2.258 1.486", "O -0.752 3.040 -0.768", "H 2.110 0.468 0.461", "H 1.028 1.209 1.521", "H -0.480 -2.391 2.657", "H 0.567 -3.204 1.616", "H 1.115 -2.736 -0.709", "H 1.689 -1.252 -1.184", "H -1.020 -1.776 -1.162", "H -0.784 -0.126 -1.296", "H 2.325 -2.025 0.136", "H 2.042 -0.396 -3.430", "H 1.086 0.438 -2.516", "H -1.986 -0.753 -0.320", "H -1.355 1.149 1.661", "H -1.835 -0.545 2.128", "H -1.288 2.580 0.570", "H -1.227 2.805 2.169", "H -0.605 2.266 -1.402", "H -1.376 3.633 -1.213"], "intermediate 2": ["N 1.204 1.023 -0.198", "Si 1.175 -0.720 -0.312", "N 0.152 -0.604 -1.975", "N -0.107 -1.638 0.430", "N 2.192 -0.825 1.373", "F -2.396 2.894 -0.303", "O -0.852 2.097 1.301", "O 2.456 -1.514 -1.033", "O -1.847 -0.231 2.154", "O -2.480 0.532 -1.657", "H 1.990 1.447 0.294", "H 1.053 1.553 -1.057", "H -0.781 -0.154 -1.852", "H 0.640 -0.067 -2.700", "H -1.692 2.548 0.444", "H -0.804 -2.067 -0.178", "H 2.385 -1.794 1.649", "H -0.089 1.708 0.771", "H -0.029 -1.528 -2.383", "H 1.704 -0.388 2.163", "H 3.106 -0.366 1.301", "H -2.938 0.651 -2.502", "H -2.501 1.417 -1.228", "H 2.411 -1.711 -1.979", "H -1.228 -0.740 1.561", "H 0.158 -2.325 1.136", "H -1.610 -0.495 3.056", "H -1.271 1.297 1.727"], "saddle 3": ["N -1.137 -1.036 0.107", "Si 0.637 -1.042 0.356", "N 1.601 -2.424 0.114", "N 0.312 -1.603 2.230", "N 0.937 -0.448 -1.459", "F -2.418 2.610 -0.665", "O -0.406 2.022 -2.177", "O 1.224 0.436 0.867", "O 1.806 2.774 -0.628", "O -2.204 1.028 1.091", "H -1.624 -1.818 0.553", "H -1.437 -1.042 -0.872", "H 2.064 -2.642 -0.763", "H 1.786 -3.127 0.823", "H -0.112 -2.535 2.298", "H 1.180 -1.646 2.776", "H 0.695 -1.162 -2.154", "H 1.925 -0.220 -1.614", "H -2.330 1.771 0.284", "H -0.604 2.237 -3.100", "H 1.070 2.657 -1.267", "H 0.404 0.408 -1.713", "H 1.262 0.643 1.811", "H -1.215 2.273 -1.649", "H 1.705 1.993 -0.047", "H -0.314 -0.967 2.738", "H -1.719 0.067 0.640", "H -3.086 0.793 1.420"], "intermediate 3": ["N 0.716 0.667 -0.883", "Si 0.241 0.587 0.997", "N 1.510 1.641 1.390", "N -0.337 0.571 2.870", "N -1.406 1.342 0.539", "F 0.876 -2.617 -0.830", "O -0.824 -1.486 -2.385", "O 0.167 -1.044 1.033", "O -2.859 -0.610 -0.819", "O 2.994 -1.157 -1.241", "H 1.634 0.209 -1.047", "H 0.059 0.167 -1.500", "H 1.723 1.953 2.333", "H 2.189 1.988 0.717", "H -0.519 1.497 3.274", "H 0.382 0.135 3.458", "H 0.451 -1.646 0.276", "H -0.938 -1.935 -3.235", "H -1.306 2.157 -0.079", "H -2.189 -0.977 -1.451", "H -1.974 1.663 1.331", "H -2.002 0.643 0.014", "H 0.794 1.623 -1.247", "H 2.252 -1.814 -1.142", "H -3.582 -0.281 -1.375", "H -1.187 0.014 3.010", "H 3.306 -1.258 -2.152", "H -0.171 -2.031 -1.856"], "intermediate 4": ["N 0.731 -1.220 -1.708", "Si -0.411 0.260 -1.142", "N -1.429 1.777 -0.455", "N 1.113 1.029 -0.369", "N -0.765 0.673 -2.743", "F -0.471 -1.220 2.161", "O -1.394 1.308 2.444", "O -1.290 -0.761 -0.210", "O 1.262 -2.748 0.752", "O 1.725 0.199 2.232", "H 1.555 -0.978 -2.270", "H 1.054 -1.767 -0.884", "H -2.411 1.692 -0.740", "H -1.437 1.758 0.584", "H 1.962 0.855 -0.921", "H 1.338 0.681 0.605", "H -1.003 -0.972 0.729", "H -2.277 1.322 2.841", "H -1.120 2.709 -0.754", "H 2.490 -0.397 2.233", "H -0.431 0.155 -3.551", "H 0.924 -3.649 0.638", "H 0.184 -1.880 -2.271", "H 0.933 -0.393 2.319", "H -1.127 0.358 2.442", "H 1.052 2.050 -0.283", "H 0.603 -2.297 1.329", "H -1.359 1.453 -3.009"], "saddle 4": ["N 0.871 -1.195 -1.374", "Si -0.415 0.203 -1.014", "N -1.557 1.613 -0.357", "N 1.063 1.216 -0.340", "N -0.508 0.715 -2.647", "F -0.106 -0.434 1.344", "O -1.519 1.366 2.582", "O -1.601 -0.941 -0.696", "O 0.802 -2.916 1.096", "O 2.447 -0.069 1.961", "H 1.795 -0.887 -1.697", "H 1.018 -1.812 -0.556", "H -2.506 1.476 -0.721", "H -1.645 1.618 0.678", "H 1.595 1.587 -1.136", "H 1.726 0.690 0.255", "H -1.599 -1.246 0.224", "H -2.321 0.979 2.962", "H -1.271 2.558 -0.636", "H 2.898 -0.920 1.862", "H -0.183 0.131 -3.413", "H 0.088 -3.556 0.958", "H 0.497 -1.806 -2.109", "H 1.486 -0.286 1.911", "H -0.982 0.597 2.263", "H 0.799 2.030 0.226", "H 0.350 -2.073 1.338", "H -1.222 1.364 -2.965"], "intermediate 5": ["N 0.206 -1.565 2.265", "Si -0.500 -0.408 0.824", "N -1.426 0.657 -0.522", "N -1.413 -1.993 0.061", "N 0.898 -0.737 -0.252", "F -1.898 -0.247 1.799", "O 0.883 -0.031 -2.904", "O 0.228 0.996 1.514", "O 0.407 2.588 -2.043", "O 1.910 2.722 0.301", "H 1.004 -1.096 2.703", "H 0.548 -2.482 1.960", "H -1.782 0.134 -1.327", "H -0.809 1.384 -0.918", "H -1.203 -2.874 0.541", "H -2.432 -1.891 0.106", "H 1.736 -0.225 0.029", "H 0.080 -0.382 -3.317", "H -2.232 1.143 -0.117", "H 1.017 2.663 -1.274", "H 0.835 -0.330 -1.939", "H 1.172 -1.718 -0.311", "H -0.478 -1.735 3.010", "H 1.339 2.065 0.779", "H -0.331 1.472 2.142", "H -1.175 -2.148 -0.925", "H 0.628 1.721 -2.452", "H 2.789 2.317 0.265"], "intermediate 6": ["N 0.424 0.970 0.425", "Si 0.332 -0.095 -1.017", "N 0.753 1.382 -2.264", "N 2.278 -0.429 -0.837", "N 0.045 -1.704 0.049", "F 0.422 -1.118 -2.386", "O -1.886 -1.283 2.392", "O -1.366 0.140 -1.211", "O 0.593 -0.133 2.932", "O -3.154 0.593 0.765", "H 1.221 1.608 0.436", "H -0.407 1.552 0.537", "H 1.508 2.005 -1.959", "H -0.078 1.972 -2.367", "H 2.581 -0.461 0.142", "H 2.871 0.273 -1.290", "H -0.248 -2.486 -0.544", "H -0.702 -1.565 0.749", "H 0.997 1.054 -3.204", "H -1.066 -0.850 2.723", "H 0.567 0.284 2.012", "H 0.857 -2.035 0.578", "H -1.769 -0.385 -1.916", "H -2.367 -0.574 1.907", "H 0.630 0.614 3.548", "H 2.541 -1.327 -1.257", "H -2.505 0.481 0.022", "H -3.070 1.519 1.037"], "saddle 5": ["N -2.009 -1.326 0.362", "Si -0.939 0.161 -0.302", "N -0.004 1.512 -1.296", "N 0.493 -0.858 -0.307", "N -1.101 -1.210 -2.824", "F -2.312 0.646 -1.092", "O 2.534 2.100 0.060", "O -1.026 1.057 1.088", "O 0.083 0.002 3.373", "O 2.234 -0.124 1.699", "H -1.569 -1.821 1.146", "H -2.197 -2.028 -0.362", "H 0.169 1.245 -2.270", "H -0.547 2.381 -1.327", "H 1.131 -0.722 -1.091", "H 0.342 -1.864 -0.230", "H -1.128 -2.224 -2.690", "H 2.482 2.914 0.582", "H 0.912 1.748 -0.866", "H 0.180 0.652 4.085", "H -1.929 -0.966 -3.371", "H -0.292 -1.024 -3.421", "H -2.920 -0.999 0.697", "H 2.953 -0.770 1.773", "H -0.666 0.680 1.926", "H 1.615 -0.475 0.985", "H 0.973 -0.059 2.950", "H 2.536 1.371 0.722"], "the products' complex": ["N 0.069 0.297 1.695", "Si 0.291 0.553 -0.223", "N 1.104 2.299 0.177", "N -0.560 -1.156 -0.646", "N 3.068 -1.168 -2.369", "F 0.434 0.871 -1.887", "O -1.963 -1.885 1.896", "O -1.295 1.292 -0.166", "O -3.472 0.201 1.013", "O 1.814 -0.191 -0.075", "H -0.463 -0.550 1.938", "H -0.428 1.076 2.139", "H 0.429 3.001 0.495", "H 1.541 2.676 -0.670", "H -1.032 -1.600 0.158", "H 0.115 -1.834 -1.007", "H 2.445 -1.787 -2.894", "H -2.417 -2.738 1.952", "H 1.847 2.245 0.880", "H -3.787 0.816 1.691", "H 3.915 -1.707 -2.175", "H 3.340 -0.421 -3.012", "H 0.978 0.210 2.159", "H 2.236 -0.510 -0.919", "H -1.587 1.613 -1.030", "H -1.278 -1.035 -1.366", "H -2.689 0.648 0.594", "H -2.653 -1.217 1.655"], "saddle 6": ["N -0.888 -2.127 -1.509", "Si -0.739 -0.635 -0.684", "N 1.136 -0.394 -0.498", "N -0.742 -1.446 1.072", "N -0.559 0.417 -2.303", "F -0.345 1.395 0.668", "O 2.365 -0.998 2.031", "O -2.241 0.055 -0.393", "O 0.973 1.188 2.886", "O -0.084 3.133 -1.240", "H -1.179 -2.978 -1.035", "H -1.093 -2.176 -2.503", "H 1.626 -0.889 -1.253", "H 1.552 -0.736 0.395", "H -1.644 -1.900 1.246", "H -0.629 -0.735 1.802", "H 0.198 0.124 -2.932", "H 1.908 -0.224 2.448", "H 1.405 0.593 -0.551", "H 0.471 1.346 2.037", "H -1.428 0.364 -2.845", "H 2.068 -1.770 2.537", "H -0.409 1.423 -2.097", "H -0.198 2.588 -0.416", "H -2.154 0.849 0.161", "H -0.015 -2.153 1.231", "H 1.508 1.984 3.024", "H -0.866 3.704 -1.278"]}, "run_times": ["search by a learned potential (OrbMol-v2) plus a model of solvation (28 atoms): 953 s on 32 vCPUs (AMD EPYC).", "convergence of saddles, with the descents to their ends, by B3LYP-D4 in C-PCM water, in PySCF, 18 runs (28 atoms): 45 to 686 s each on 8 vCPUs (AMD EPYC, Intel Xeon).", "relaxation of the lowest candidates by B3LYP-D4 in C-PCM water, in PySCF, 9 runs (28 atoms): 38 to 464 s each on 8 vCPUs (AMD EPYC, Intel Xeon).", "vibrations by B3LYP-D4 in C-PCM water, in PySCF, 14 runs (28 atoms): 636 to 1,456 s each on 16 vCPUs (AMD EPYC, Intel Xeon).", "def2-TZVPD single points in PySCF, in four functionals in SMD water, and in ωB97M-V also in C-PCM and a vacuum, 24 runs (2 to 28 atoms): 11 to 958 s each on 4 vCPUs (AMD EPYC, Intel Xeon).", "search by a learned potential (OrbMol-v2) plus a model of solvation, 4 runs (11 to 15 atoms): 122 to 392 s each on 16 vCPUs (AMD EPYC, Intel Xeon).", "relaxation of the lowest candidates by B3LYP-D4 in C-PCM water, in PySCF, 9 runs (2 to 15 atoms): 12 to 165 s each on 4 vCPUs (AMD EPYC, Intel Xeon).", "vibrations by B3LYP-D4 in C-PCM water, in PySCF, 5 runs (2 to 15 atoms): 7 to 311 s each on 4 vCPUs (AMD EPYC).", "search by a learned potential (OrbMol-v2) plus a model of solvation, 2 runs (2 to 4 atoms): 11 to 14 s each on 4 vCPUs (AMD EPYC)."]}